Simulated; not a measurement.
{"material": "amorphous SiO₂/largely crystalline HfO₂ with an oxide layer of 75% Na and 25% Dy", "family": "dipole layers between amorphous silica and largely crystalline hafnia", "design": {"dopant": "Na", "codopant": "Dy", "share": 25}, "added_cations_1e14_per_cm2": {"Dy": 1.81, "Na": 5.44}, "method": "Learned potentials made this structure. NEP89 quenched the two films, and PET-MAD relaxed them, and then, with every mass set to 25 u, melted the middle of the stack at 5000 K, held it at 3200 K for 4.5 ps, cooled it to 1400 K in 9 ps and then to 100 K, and relaxed it. r²SCAN in our DFT code at 500 eV (PAW, Γ point, dipole correction) then relaxed it for up to 12 steps, towards 0.12 eV/Å. Atoms tagged 0 stayed where the potentials put them, and those tagged 2 moved as one body. The undoped stacks' and crystalline oxides' values were calculated beforehand in our DFT code, with the same PAW files. A threshold shift is the vacuum step of a blank, which is the same stack with a layer of HfO₂, less this stack's. The learned potential is poor for open 4f shells, so it melted Y in place of Dy, and only the DFT relaxation tells the two apart. There Dy is trivalent, with its 4f electrons held in the core, so their levels are left out of the gap.", "check_against_measurements": "This method missed its check: for six elements, differences between mean shifts were 0.32 V off, where 0.25 was allowed and predicting no change gives 0.44. That supports a large change's direction, and not its size. The other quantities are unchecked. Measured with Dy alone, in other stacks: about −0.25 V from a 1 nm cap, of which an unknown share reached the interface (Van Elshocht et al., Journal of Vacuum Science and Technology B 27, 209, 2009). No measured shift was compared for Na.", "limits": "There is no silicon channel, gate metal or fixed charge, and the layer was put at the interface by hand. The potentials have no explicit long-range electrostatics. PET-MAD's energies favour large dipoles more than r²SCAN's do, so it probably exaggerates differences between layers. The slab's free faces can set its gap. The melt's height is fixed by an assumed volume for each oxide, which the added thickness mostly repeats.", "note": "This is one small glass. Its step scatters from glass to glass by 0.6 to 1.2 V, depending on the layer, so only the mean of many is a prediction. A state's shares are as our DFT code divides it among the atoms, and another division would give other shares.", "caution": "Some of these results are doubtful; see the notes after them.", "zero_of_the_shifts": "The blank only adds HfO₂ to HfO₂, which should shift nothing, yet its vacuum step lies 0.26 ± 0.05 V from that of the stack with no layer, for an unknown cause. So the zero of these shifts is unsure by about that much, and those from the blank were mostly more negative than the measured ones.", "threshold_shift_of_all_cells_V": {"mean": -1.34, "standard_error": 0.082, "cells": 127, "mean_from_the_stack_with_no_layer": -1.087}, "r2SCAN": {"vacuum_step_hafnia_less_silica_eV": -0.803, "slab_gap_eV": 3.742, "highest_filled_state_shares": {"O": 0.94, "Si": 0.04, "Hf": 0.01, "Dy": 0.0, "Na": 0.01}, "lowest_empty_state_shares": {"O": 0.39, "Si": 0.0, "Hf": 0.61, "Dy": 0.0, "Na": 0.0}, "threshold_shift_V": -0.746, "largest_force_left_eV_per_angstrom": 0.072, "dopants": {"Dy": {"effective_coordination_number": 5.54, "oxygen_bond_angstrom": 2.263, "share_of_its_oxygens_on_Si": 0.4, "share_of_its_oxygens_on_Hf": 0.7}, "Na": {"effective_coordination_number": 3.63, "oxygen_bond_angstrom": 2.346, "share_of_its_oxygens_on_Si": 0.85, "share_of_its_oxygens_on_Hf": 0.25}}, "Si_O_Si_bridges": 42, "oxygens_on_one_Si": 12, "O_O_bonds": 0}, "structure_from_the_learned_potentials": {"cell_angstrom": [10.5, 10.5, 28.0], "elements": "O O Si O O O O O O O Si O O O Si Si O O Si Si O O Si Si O O Si O Si Si O Si Si Si Si Si O Si Si O Si O Si O O O O O Si O O O O O O Si O O O O O O O Si O O Si O O O O O Hf O O Hf O O O O O Hf Hf Hf O Hf O O O O Hf O O O Hf O O Hf Hf O O O O O O O Hf O O O Hf Hf Hf O O O O O O O O Hf O O O Hf Hf Hf O Hf O Hf O O Hf O O O O Hf Hf Hf O O O O Dy O O O Na Na Na O Na Na Dy Na", "tags": "01011101001011010000100101111100011100000000010100001111011111011111100021121221221111222221221111221121121221112112212122112112122221121122122111111111111111", "positions_angstrom": [[8.918, 8.432, 8.192], [3.068, 10.498, 11.81], [9.775, 1.052, 6.958], [7.828, 10.083, 9.959], [9.627, 8.127, 10.69], [5.602, 0.745, 10.949], [4.837, 8.443, 7.79], [10.356, 6.224, 12.37], [6.283, 1.078, 8.406], [0.777, 1.049, 6.371], [5.801, 7.363, 11.053], [5.702, 6.305, 5.361], [1.314, 9.778, 9.706], [4.864, 6.721, 9.837], [7.134, 6.383, 6.234], [1.559, 9.986, 11.339], [3.78, 4.45, 5.106], [2.109, 9.531, 5.246], [1.842, 8.138, 6.087], [5.511, 2.351, 7.76], [9.366, 8.49, 13.447], [2.535, 3.349, 7.06], [4.111, 5.93, 5.757], [7.978, 3.816, 10.297], [6.579, 3.515, 7.537], [1.124, 8.682, 12.147], [0.728, 0.806, 9.536], [2.472, 2.984, 13.901], [10.151, 7.878, 12.249], [8.393, 8.577, 9.746], [4.159, 5.885, 7.381], [8.142, 3.76, 7.259], [2.794, 3.078, 8.629], [3.046, 7.965, 15.116], [1.091, 3.289, 14.759], [9.531, 4.847, 12.856], [8.94, 2.442, 6.659], [2.239, 0.499, 5.944], [9.228, 8.556, 6.601], [8.087, 7.658, 5.832], [5.133, 6.892, 8.224], [8.111, 5.044, 6.234], [3.501, 2.99, 5.796], [4.367, 2.756, 8.829], [4.866, 2.257, 6.286], [0.63, 0.906, 11.224], [2.849, 6.98, 5.438], [6.669, 4.598, 10.558], [3.508, 9.333, 8.119], [3.264, 0.193, 7.225], [6.653, 6.576, 7.776], [2.259, 8.384, 7.656], [7.193, 7.628, 10.292], [0.057, 3.756, 13.56], [0.903, 1.947, 15.667], [4.454, 10.105, 11.008], [0.204, 7.961, 6.144], [2.358, 4.187, 9.693], [7.776, 2.168, 10.363], [5.822, 6.557, 12.449], [5.122, 8.759, 11.551], [2.81, 9.377, 14.508], [8.663, 4.085, 8.77], [6.899, 0.905, 9.927], [3.854, 9.853, 9.561], [9.233, 4.168, 11.357], [5.244, 6.208, 13.946], [1.892, 1.774, 9.046], [8.332, 5.074, 13.883], [9.102, 10.183, 6.349], [2.8, 1.732, 5.013], [9.939, 0.973, 8.578], [10.323, 8.058, 22.56], [5.126, 10.499, 19.319], [8.372, 1.978, 15.485], [6.822, 2.81, 22.563], [5.085, 5.322, 19.27], [1.576, 4.103, 22.934], [3.323, 1.334, 21.173], [6.711, 10.49, 17.235], [10.321, 9.309, 20.977], [3.323, 2.808, 22.56], [5.093, 1.38, 17.551], [10.37, 9.063, 18.767], [9.986, 2.238, 18.039], [6.845, 9.21, 18.842], [8.573, 1.664, 22.987], [3.323, 6.585, 21.175], [6.824, 6.584, 21.174], [8.571, 9.353, 22.935], [8.573, 5.472, 21.462], [8.649, 7.86, 19.346], [10.324, 6.587, 21.171], [1.572, 1.662, 22.985], [1.474, 1.36, 17.586], [10.081, 5.134, 17.376], [5.382, 2.461, 15.862], [10.445, 3.902, 18.936], [3.323, 8.059, 22.562], [5.072, 1.662, 22.986], [1.52, 10.424, 19.279], [10.37, 10.34, 17.172], [10.322, 1.336, 21.174], [3.316, 0.193, 17.383], [5.031, 8.003, 18.868], [5.073, 6.912, 22.987], [5.25, 6.714, 17.304], [6.822, 9.308, 20.978], [10.322, 4.06, 20.98], [8.581, 10.413, 19.22], [8.557, 6.502, 17.92], [8.561, 1.065, 17.164], [6.824, 8.057, 22.561], [1.729, 7.939, 18.491], [4.958, 2.775, 19.03], [5.069, 4.103, 22.935], [8.569, 4.104, 22.937], [3.867, 8.032, 16.585], [6.823, 1.335, 21.175], [7.067, 7.753, 17.362], [8.575, 6.912, 22.987], [5.073, 0.222, 21.462], [5.981, 6.779, 15.256], [1.564, 5.263, 19.185], [3.322, 4.059, 20.977], [3.302, 4.002, 18.804], [6.643, 3.975, 18.933], [1.572, 0.223, 21.459], [3.517, 5.412, 17.219], [5.072, 5.473, 21.462], [5.072, 9.353, 22.935], [8.571, 0.224, 21.462], [6.822, 4.058, 20.979], [3.184, 2.67, 17.216], [3.339, 9.172, 18.711], [1.571, 9.353, 22.933], [6.893, 5.131, 17.231], [8.528, 4.96, 19.374], [3.323, 9.307, 20.977], [10.323, 2.808, 22.563], [1.292, 6.283, 17.129], [1.572, 5.473, 21.462], [1.572, 6.912, 22.987], [1.651, 2.739, 19.118], [7.231, 2.406, 17.957], [10.077, 7.606, 17.226], [3.71, 3.94, 15.432], [3.71, 6.752, 14.148], [1.492, 4.534, 15.743], [5.325, 4.593, 14.101], [7.963, 7.438, 14.628], [3.236, 0.873, 14.13], [4.542, 4.463, 10.576], [1.607, 7.302, 15.505], [0.418, 9.283, 15.01], [1.489, 3.042, 11.748], [7.185, 3.712, 15.302], [0.37, 5.434, 9.851]]}, "structure_after_r2SCAN": {"cell_angstrom": [10.5, 10.5, 28.0], "elements": "O O Si O O O O O O O Si O O O Si Si O O Si Si O O Si Si O O Si O Si Si O Si Si Si Si Si O Si Si O Si O Si O O O O O Si O O O O O O Si O O O O O O O Si O O Si O O O O O Hf O O Hf O O O O O Hf Hf Hf O Hf O O O O Hf O O O Hf O O Hf Hf O O O O O O O Hf O O O Hf Hf Hf O O O O O O O O Hf O O O Hf Hf Hf O Hf O Hf O O Hf O O O O Hf Hf Hf O O O O Dy O O O Na Na Na O Na Na Dy Na", "tags": "01011101001011010000100101111100011100000000010100001111011111011111100021121221221111222221221111221121121221112112212122112112122221121122122111111111111111", "positions_angstrom": [[8.918, 8.432, 8.192], [3.065, 10.576, 11.751], [9.775, 1.052, 6.958], [7.864, 10.144, 9.953], [9.621, 8.163, 10.652], [5.614, 0.774, 10.954], [4.837, 8.443, 7.79], [10.362, 6.274, 12.305], [6.283, 1.078, 8.406], [0.777, 1.049, 6.371], [5.804, 7.436, 10.974], [5.702, 6.305, 5.361], [1.349, 9.786, 9.684], [4.832, 6.749, 9.827], [7.134, 6.383, 6.234], [1.57, 10.017, 11.324], [3.78, 4.45, 5.106], [2.109, 9.531, 5.246], [1.842, 8.138, 6.087], [5.511, 2.351, 7.76], [9.346, 8.562, 13.358], [2.535, 3.349, 7.06], [4.111, 5.93, 5.757], [7.92, 3.854, 10.259], [6.579, 3.515, 7.537], [1.131, 8.707, 12.117], [0.732, 0.8, 9.522], [2.488, 2.972, 13.633], [10.153, 7.917, 12.196], [8.398, 8.636, 9.721], [4.159, 5.885, 7.381], [8.142, 3.76, 7.259], [2.794, 3.078, 8.629], [3.088, 7.971, 14.802], [1.113, 3.285, 14.492], [9.528, 4.902, 12.758], [8.94, 2.442, 6.659], [2.239, 0.499, 5.944], [9.228, 8.556, 6.601], [8.087, 7.658, 5.832], [5.133, 6.892, 8.224], [8.111, 5.044, 6.234], [3.501, 2.99, 5.796], [4.367, 2.756, 8.829], [4.866, 2.257, 6.286], [0.602, 0.901, 11.197], [2.849, 6.98, 5.438], [6.592, 4.612, 10.457], [3.508, 9.333, 8.119], [3.264, 0.193, 7.225], [6.653, 6.576, 7.776], [2.259, 8.384, 7.656], [7.158, 7.714, 10.174], [0.065, 3.763, 13.332], [0.9, 1.943, 15.374], [4.452, 10.15, 10.989], [0.204, 7.961, 6.144], [2.344, 4.2, 9.672], [7.764, 2.21, 10.366], [6.003, 6.634, 12.338], [5.092, 8.79, 11.527], [2.957, 9.403, 14.209], [8.663, 4.085, 8.77], [6.902, 0.939, 9.931], [3.89, 9.895, 9.532], [9.168, 4.276, 11.268], [5.274, 6.189, 13.716], [1.887, 1.782, 9.049], [8.358, 5.113, 13.815], [9.102, 10.183, 6.349], [2.8, 1.732, 5.013], [9.939, 0.973, 8.578], [10.349, 8.101, 22.177], [5.149, 10.55, 18.93], [8.414, 1.91, 15.053], [6.848, 2.854, 22.179], [5.129, 5.35, 18.899], [1.602, 4.147, 22.551], [3.349, 1.378, 20.79], [6.742, 10.531, 16.866], [10.347, 9.353, 20.593], [3.349, 2.852, 22.177], [5.104, 1.39, 17.175], [10.384, 9.094, 18.403], [9.972, 2.278, 17.697], [6.865, 9.255, 18.474], [8.599, 1.708, 22.604], [3.349, 6.629, 20.792], [6.85, 6.628, 20.791], [8.597, 9.397, 22.551], [8.599, 5.516, 21.079], [8.674, 7.894, 18.989], [10.35, 6.631, 20.788], [1.598, 1.706, 22.602], [1.497, 1.385, 17.263], [10.089, 5.178, 17.006], [5.314, 2.356, 15.4], [10.456, 3.95, 18.556], [3.349, 8.102, 22.179], [5.098, 1.706, 22.603], [1.544, 10.461, 18.908], [10.395, 10.37, 16.818], [10.348, 1.38, 20.791], [3.335, 0.205, 17.004], [5.054, 8.05, 18.562], [5.099, 6.956, 22.603], [5.254, 6.713, 17.043], [6.848, 9.352, 20.595], [10.348, 4.103, 20.597], [8.594, 10.462, 18.843], [8.571, 6.549, 17.554], [8.599, 1.082, 16.764], [6.85, 8.101, 22.178], [1.731, 7.979, 18.15], [5.006, 2.806, 18.64], [5.094, 4.147, 22.552], [8.595, 4.148, 22.553], [3.844, 8.013, 16.309], [6.849, 1.379, 20.792], [7.073, 7.798, 17.026], [8.601, 6.956, 22.604], [5.099, 0.266, 21.078], [5.933, 6.745, 15.051], [1.59, 5.297, 18.794], [3.348, 4.102, 20.594], [3.322, 4.018, 18.437], [6.678, 3.996, 18.556], [1.597, 0.266, 21.076], [3.556, 5.407, 16.871], [5.098, 5.516, 21.079], [5.098, 9.396, 22.552], [8.597, 0.267, 21.078], [6.848, 4.101, 20.596], [3.215, 2.677, 16.871], [3.359, 9.189, 18.338], [1.597, 9.397, 22.55], [6.898, 5.17, 16.9], [8.553, 4.993, 18.995], [3.349, 9.351, 20.594], [10.349, 2.852, 22.179], [1.295, 6.329, 16.77], [1.598, 5.517, 21.079], [1.597, 6.956, 22.604], [1.662, 2.784, 18.751], [7.229, 2.521, 17.385], [10.092, 7.652, 16.865], [3.73, 3.962, 15.1], [3.732, 6.735, 13.838], [1.519, 4.543, 15.455], [5.35, 4.576, 13.764], [7.858, 7.527, 14.421], [3.542, 0.92, 14.068], [4.485, 4.489, 10.66], [1.62, 7.347, 15.14], [0.493, 9.402, 14.734], [1.506, 3.022, 11.573], [7.175, 3.617, 15.059], [0.313, 5.404, 9.783]]}, "notes_on_the_results": {"known_limit": "Where our DFT code holds a lanthanide's 4f shell in the core, it uses pslibrary's PAW files with an added f projector. That projector was set by agreement with VASP, so a repeat in VASP isn't wholly independent. "}, "run_times": ["melt and quench of 2 cells with the learned potential PET-MAD, 64 runs (158 atoms): 2,603 to 5,170 s each on 4 vCPUs (AMD EPYC, Intel Xeon).", "r²SCAN relaxation in our DFT code, 127 runs (158 atoms): 119 to 779 s each on 16 vCPUs (AMD EPYC, Intel Xeon).", "HSE06 single point in our DFT code, 4 runs (158 atoms): 431 to 1,361 s each on 16 vCPUs (AMD EPYC, Intel Xeon)."]}